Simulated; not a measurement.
{"formula": "AgBiMgTe3", "space_group": "P2_1/m", "property": "band gap", "method": {"name": "HSE06, without phonons or spin–orbit coupling, but for the values that name the coupling", "program": "dft", "known_error": "In our tests on 80 compounds of Cu or Ag, HSE06 missed the measured gap by 0.35 eV on average, and was usually too narrow."}, "notes": ["The change that spin–orbit coupling makes to the gap is from HSE06 made self-consistent with it.", "Coordinates of k are in the reciprocal axes of the conventional cell.", "The remaining notes are on the crystal's structure and ground state.", "r²SCAN+rVV10 puts Cu's and Ag's filled d levels too high, so such a compound's gap is typically 0.6 to 1.1 eV too narrow, and can close."], "caution": "Some of these results are doubtful; see the notes after them.", "values": {"band_gap_eV": 0.24, "gap_type": "direct", "valence_top_at": "zone-boundary point k = (0.5, 0, −0.5)", "conduction_bottom_at": "zone-boundary point k = (0.5, 0, −0.5)", "least_direct_gap_eV": 0.24, "band_gap_with_spin_orbit_eV": 0.0}, "structure": {"cell": {"a": 8.613, "b": 4.519, "c": 9.347, "beta": 104.34}, "sites": [["Ag", "2e", 0.0916, 0.25, 0.024], ["Bi", "2e", 0.2035, 0.25, 0.6868], ["Mg", "2e", 0.7003, 0.25, 0.6813], ["Te", "2e", 0.0848, 0.25, 0.3577], ["Te", "2e", 0.5744, 0.25, 0.3681], ["Te", "2e", 0.726, 0.25, 0.9828]], "relaxed_in": "r²SCAN+rVV10", "starting_structure": "a calculated one from the Alexandria database"}, "ground_state": {"method": "r²SCAN+rVV10", "program": "dft", "energy_above_hull_meV_per_atom": 96, "band_gap_eV": 0.0, "band_gap_with_spin_orbit_eV": 0.0, "magnetic_order": "none"}, "notes_on_the_results": {"notes": ["With the coupling, any gap is under 0.05 eV.", "The remaining notes are on the crystal's structure and ground state.", "Spin–orbit coupling takes the ground state's density of states at the Fermi level from 0.01 to 0.06 per eV per atom."]}, "run_times": {"this_property": ["HSE06 single point with band energies, 10 runs (12 atoms): from 11 s (12 k-points, bands at 5 k-points) to 36 s (50 k-points, bands at 5 k-points) on 16 vCPUs, summing to 4.5 min.", "HSE06 single point, 3 runs (12 atoms): from 10 s (12 k-points) to 35 s (50 k-points) on 16 vCPUs (AMD EPYC), summing to 64 s.", "HSE06+SOC single point with band energies (12 atoms, 30 k-points, bands at 3 k-points): 4.5 min on 16 vCPUs (AMD EPYC).", "Together these used 2.7 vCPU-hours."]}}